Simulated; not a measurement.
{"formula": "BaGa2O4", "space_group": "Ama2", "property": "Seebeck coefficient against doping and temperature", "of": {"carriers": "electrons"}, "method": {"name": "Boltzmann equation at a constant relaxation time, on HSE06's bands with spin–orbit coupling, as our own script fitted them to its levels and r²SCAN's", "program": "The DFT code and BoltzTraP2 26.3.1", "known_error": "In our only tests with gaps over 1 eV in r²SCAN, on three oxides and TiCoSb, whose gaps reach 2.2 eV, it fell short of all 14 measured coefficients, typically by a third. Our checks add no k-points between the lines that a note describes, so a value can occasionally be off by several times what they show, above all where many bands cross near an edge, as in a supercell."}, "notes": ["Each mass is that of one parabolic band with as many electrons and the same conductivity or Seebeck coefficient.", "The values without an axis are for grains of all orientations side by side.", "While one sign of carrier conducts, the coefficient depends on how the relaxation time changes with energy, and not on its length. The second set of values has scattering in proportion to the density of states, which in doped crystals missed measurements by more, nearly always falling short, and sometimes had the wrong sign.", "The highest power factor is sought among the dopings of 10¹⁷ to 10²¹ per cm³ that give the coefficient the carriers' own sign, and leave the Fermi level within 0.5 eV of the gap.", "Doping only moves the Fermi level in the static crystal's bands, which is crude at 10²¹ per cm³. Phonon drag and polarons are left out, and whether the crystal can be so doped or so heated isn't calculated.", "The remaining notes are on the crystal's structure and ground state.", "The gap in r²SCAN is typically 20 to 30% too narrow, by our tests."], "structure": {"cell": {"a": 8.887, "b": 9.323, "c": 5.334}, "sites": [["Ba", "4b", 0.25, 0.0035, 0], ["Ga", "8c", 0.053, 0.3276, 0.0229], ["O", "4a", 0, 0, 0.6642], ["O", "4b", 0.25, 0.3007, 0.1188], ["O", "8c", 0.0398, 0.3248, 0.6795]], "relaxed_in": "r²SCAN", "starting_structure": "a calculated one from the Open Quantum Materials Database"}, "values": {"net_doping_per_cm3": [1e+18, 1e+19, 1e+20, 1e+21], "seebeck_coefficient_microvolt_per_K": {"300 K": [-372, -184, -55, null], "600 K": [-462, -268, -103, null], "900 K": [-516, -320, -141, null]}, "seebeck_coefficient_with_scattering_by_density_of_states_microvolt_per_K": {"300 K": [-327, -145, -33, null], "600 K": [-414, -222, -68, null], "900 K": [-465, -270, -99, null]}, "seebeck_coefficient_by_axis_microvolt_per_K": {"a": {"300 K": [-371, null, -54, null], "600 K": [-461, -267, -102, null], "900 K": [-515, -319, -140, null]}, "b": {"300 K": [-372, -184, -54, null], "600 K": [-462, -267, -102, null], "900 K": [-515, -319, -141, null]}, "c": {"300 K": [-372, -184, -55, null], "600 K": [-462, -268, -103, null], "900 K": [-516, -320, -142, null]}}, "conductivity_over_relaxation_time_1e18_per_ohm_m_s": {"300 K": [0.071, 0.71, 6.7, null], "600 K": [0.069, 0.69, 6.6, null], "900 K": [0.067, 0.67, 6.4, null]}, "conductivity_over_relaxation_time_by_axis_1e18_per_ohm_m_s": {"a": {"300 K": [0.067, null, 6.2, null], "600 K": [0.064, 0.64, 6.1, null], "900 K": [0.062, 0.62, 5.9, null]}, "b": {"300 K": [0.07, 0.69, 6.5, null], "600 K": [0.067, 0.67, 6.4, null], "900 K": [0.065, 0.65, 6.2, null]}, "c": {"300 K": [0.078, 0.78, 7.4, null], "600 K": [0.076, 0.76, 7.3, null], "900 K": [0.074, 0.74, 7.1, null]}}, "fermi_level_above_the_conduction_band_bottom_eV": {"300 K": [-0.04, 0.03, 0.19, null], "600 K": [-0.15, -0.02, 0.18, null], "900 K": [-0.27, -0.08, 0.16, null]}, "conductivity_mass_in_electron_masses": {"300 K": [0.39, 0.4, 0.42, null], "600 K": [0.41, 0.41, 0.43, null], "900 K": [0.42, 0.42, 0.44, null]}, "seebeck_mass_in_electron_masses": {"300 K": [0.39, 0.39, 0.4, null], "600 K": [0.39, 0.39, 0.4, null], "900 K": [0.4, 0.4, 0.4, null]}, "highest_power_factor_over_relaxation_time_1e10_W_per_m_K2_s": {"300 K": null, "600 K": 7.1, "900 K": 13}, "doping_at_that_power_factor_per_cm3": {"300 K": null, "600 K": 6e+19, "900 K": 1e+20}, "seebeck_coefficient_at_that_power_factor_microvolt_per_K": {"300 K": null, "600 K": -132, "900 K": -134}, "gap_of_these_bands_eV": 4.79}, "ground_state": {"method": "r²SCAN", "program": "dft", "energy_above_hull_meV_per_atom": 11, "magnetic_order": "none"}, "notes_on_the_results": {"notes": ["The bands are r²SCAN's, corrected by a fit to HSE06's own levels at 38 k-points. Near the edges the fit misses a point that is left out of it by about 3 meV, on average.", "The bands have a gap of 4.79 eV, against a gap of 3.71 eV in r²SCAN with spin–orbit coupling.", "Within 0.3 eV of their bottom, the conduction bands have minima at Γ (one valley).", "The sums count the calculated bands' states within 1.2 eV of the band edges, with BoltzTraP2's limit on the Fermi function's argument (fd._FD_XMAX) set to 60. For the second set, our script finds the mean squared velocity at each energy in bins of 0.005 meV, on up to eight randomly shifted k-meshes.", "BoltzTraP2 interpolated the bands from 337 k-points that symmetry leaves distinct, and misses further points near the edges by about 1 meV. The crystal's lattice planes lie up to 8.9 Å apart, so each k-point near a band edge was put on a line of 12 across the zone, at right angles to those planes. As a check, the sums were repeated with lines of half as many, and with a Fourier series that is smoother from one line to the next, each time with other random shifts. That changes the given tables of Seebeck coefficients and conductivities by 5% or less, with a coefficient's size taken as at least 86 μV/K and at most 500. Any that it changes by over 5%, or doesn't give, is null, as is an axis's coefficient wherever its conductivity is. So is any mass or power factor that rests on one, or itself changes by over 10%, or whose best doping isn't settled.", "A Seebeck coefficient is also null where the Fermi level would lie over 0.5 eV beyond the gap, which wasn't calculated.", "The remaining notes are on the crystal's structure and ground state.", "The crystal lies 11 meV per atom above another structure of this formula, one built by analogy with a form of BaFe₂O₄, in space group Cmc2_1."]}, "run_times": {"this_property": ["r²SCAN+SOC single point with band energies, 4 runs (14 atoms, 48 k-points): from 8 s (bands at 8 k-points) to 57 s (bands at 40 k-points) on 16 vCPUs, summing to 2.3 min.", "Gaussian-process model of a hybrid's correction to the bands, 3 runs: 2 s each on 4 vCPUs (AMD EPYC), summing to 6 s.", "HSE06+SOC single point with band energies, 2 runs (14 atoms, 18 k-points, light settings): 2.3 min (bands at 18 k-points) and 4.2 min (bands at 12 k-points) on 16 vCPUs (Intel Xeon).", "r²SCAN+SOC single point with band energies, 2 runs (14 atoms, 48 k-points, bands at 111 k-points): 2.7 to 3.0 min each on 16 vCPUs (Intel Xeon).", "BoltzTraP2, band interpolation and Boltzmann transport, 3 runs (14 atoms, 26 bands): from 57 s to 60 s (both of those: 337 irreducible k-points) on 4 vCPUs (Intel Xeon), summing to 2.9 min.", "BoltzTraP2, band interpolation and search for valleys (14 atoms, 26 bands, 121 irreducible k-points): 4 s on 4 vCPUs (Intel Xeon).", "Together these used 4.1 vCPU-hours."]}}